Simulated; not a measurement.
{"film": "NiAl", "face": "NiAl(110)", "precursor": "Ni(tmeda)Cl2", "co_reactants": ["AlCl3", "H2"], "abbreviations": {"tmeda": "tetramethylethylenediamine, C6H16N2"}, "about": "A calculated cycle of thermal atomic layer deposition (ALD), in growth on one face of the film itself, so it says nothing of nucleation on another material. Its values are calculated, and use a measurement only where they say so. The precursor and the process may never have been tried, and volatility wasn't calculated. * marks an adsorbed species, (g) a gas and (s) a solid. Formulas show which atoms are joined, and no multiple bonds.", "caveat": "In rev-vdW-DF2's tests of this slab with Cl, CO and an adatom, a finer k-mesh than the energies' moved an energy of adsorption by up to 0.02 eV (1.2%), a wider cell (where the site was the same) by 0.01 eV (1.1%), and more held layers by 0.04 eV (2.9%), where the percentages are of those energies' mean size.", "series": ["Thermal ALD on NiAl(110) with AlCl3 and then H2, in which the metal's precursor changes", "Thermal ALD on NiAl(110) from Ni(tmeda)Cl2, in which the co-reactant changes", "Thermal ALD from Ni(tmeda)Cl2 and AlCl3 and then H2, in which the film or its face changes"], "conditions": "Ni(tmeda)Cl2 at 10 Pa for 2 s, then AlCl3 at 100 Pa for 10 s, then H2 at 100 Pa for 10 s, each followed by 5 s in vacuum. Single AlCl3 units are in equilibrium with larger molecules, which are taken to land as such units with no barrier.", "method": {"slab": "The slab was cut from the crystal at rev-vdW-DF2's lattice (a = 2.881 Å), and is 6.2 Å thick, with its lowest 50% of atoms held and Al and Ni outermost. In rev-vdW-DF2 it had the lowest surface energy of 8 endings of 5 low-index faces that aren't polar, each in its smallest cell, at chemical potentials midway between those of the film's equilibria with its two neighbouring solids.", "dft": "Plane-wave PAW DFT in our DFT code. Each adsorbed fragment and each step was calculated alone on a slab about 11 to 14 Å wide. Learned potentials proposed poses and paths, and rev-vdW-DF2 gave the structures and the adsorbates' harmonic vibrations. r²SCAN+rVV10, optB88-vdW and RPBE are single points on those. optB88-vdW is close kin to rev-vdW-DF2, so their agreement shows little. RPBE has no dispersion, and can leave a molecule unbound on those structures, which acts as a false barrier to its landing, so its kinetics means little for bulky precursors.", "network": "The steps were listed by rule: the loss of each ligand, the scissions of small fragments, chosen transfers of H and of ligands, and the ways to volatile products. A step outside that list may be faster. A metal complex or silane that any of our cycles doses is taken only in the pose in which it lands, even where a step makes it on the face. Some have a form that is lower by 0.2 to about 2 eV, so such a step can be far too slow. A larger ligand breaks down only by the one or two routes that a rough search with the learned potential PET-MAD found easiest, and takes H in one order. That choice matters: for one Ru precursor, adding other cycles' carbon fragments cut the growth 7 to 600 times, and the precursor's own deposition thousands of times. The co-reactant by itself runs on all this cycle's steps, which depend on the precursor's ligands, so its own deposit, and whether growth counts as self-limited, can differ greatly between cycles on one face.", "rates": "Harmonic transition-state theory, on the adsorbates' own modes less a saddle's lowest, with those under 50 cm⁻¹ raised to that, and ideal gases with their full entropy. There's no tunnelling, and equivalent paths count once. Diffusion and a molecule's landing in its adsorbed state are assumed to have no barrier. An atom joins or leaves a solid, with no barrier, as a bare adatom. On a flat face a lone one usually lies well above the solid, so the last ligand may leave more easily at a real step or island. A metal atom can also do so with one of the face's O, as at a kink, and in a further run with one halogen. Either can give etching, which may or may not be real. Where DFT's layers of a compound film's own elements, or of Al or Zn, gather into islands, atoms also pass straight between those and the solids, which can speed etching as well as growth, though a step's values are a lone adatom's. Other atoms first have to leave theirs.", "simulation": "Our own mean-field rate equations, with 15 sites a nm² and nothing fitted to measurements, ran from the clean face for up to 100 cycles. Residues can go on building up for thousands, so even a growth that isn't marked as still changing may later fall, or stop. By-products never return, one with a metal, Si or B but no C or H leaves no faster than its vapour pressure in that functional allows (where it isn't also a reactant, and the calculated solids and 100 Pa of O2 can make it up; RPBE's is often many powers of ten above the others', and can give false etching), and the face keeps its structure. In a cycle, residues stay on top and block the face, and a solid that their chemical potentials favour is only noted. The precursor was also run by itself, on the steps that all its cycles on this face share, and once more with its metal's carbides, nitrides, oxides and phosphides free to grow and one atomic layer of the film within reach. Any carbon of its own can also become graphite, with no barrier, in a third such run, and in no other. In those three its own O, and its N except on a nitride, are crowded as its other fragments are. No other solid has a surface of its own, so the model can miss the growth of an oxide that ends a real window. The cycles ended sooner only where they repeated exactly, or were very slow to integrate. Any others are marked as still changing if their deposit varied by over 5% plus 0.005 atoms a nm² in the last 30, unless they swing. A swing's mean can depend on the time steps. The metal and each calculated compound of the film's two elements can grow, with no barrier to nucleation or to mixing, though a bare metal atom reaches a compound only through its pure solid, and one atomic layer of the earlier film can react in each cycle, or in the whole of a reactant's run by itself. Many windows rest on that depth. Bare foreign adatoms that are under 1e-20 a site name no solid, unless the face also holds islands of them, or bare carbon chains.", "crowding": "A fragment's binding weakens as in DFT's layers of it, or of one with the same two or more atoms other than H, and steeply beyond the densest, which a small cell can make too sharp for a large ligand. Any other, and NH3, is raised by the layer's spreading pressure times its van der Waals footprint, and if it's volatile by at most its binding. Any attraction in DFT's layers is left out, unless single atoms gather into islands. A gas with a calculated vapour pressure counts as volatile above 1e-4 Pa, a sharp switch that can itself start or stop the growth. Only this cycle's own layers lend their curves, so another cycle on this face may crowd the same fragment differently. A molecule that may lie on top of the layer takes almost no room, so one that evaporates slowly can pile up past a layer. A metal complex's saddle is raised as its reactants are, and any other by the mean of its two sides. There are no hydrogen bonds between unlike species, so NH3 and H2O are hindered too much. In 5678 of our rev-vdW-DF2 calculations of a fragment or a saddle in a layer of another, made after this rule was chosen, the mean rise was 0.52 eV, and 0.80 eV by this rule, whose mean error was 0.50 eV (77% of the rises' mean size). 40% of those layers were of O, CO, Cl or F, and 75% on pure metals. A full layer can jam, since a step's products need their whole size in it, which can give a false lack of growth. Growth can be very sensitive to those sizes: making one residue 7% smaller cut one cycle's a hundredfold, and giving fragments that differ only in H their own sizes, in place of one, moved some onsets by over 200 K, in several functionals alike. The model also assumes that H crowds only H, that bare metal atoms crowd only each other, that a co-reactant's own O, N, halogen, Si, B, Al or Zn species crowd only each other (but for O beside a halide or oxide precursor), and that all the rest crowd each other. In DFT's layers those groups do crowd each other. The assumption stands in for a real layer's defects and for reactions on top of it, so the groups' amounts can add up to more than a real face holds. One further run has a single group. Where a layer was calculated in two cells, and its lone fragment binds more strongly in the wider one than in the narrower, that gain is left out, as is any smaller repulsion."}, "checks_against_measurements": ["This model missed our pass mark against published processes (70% of each outcome right, and temperatures within 50 K, better than guessing their median and 75% in order). So did an earlier version, whose cases guided its changes. It ran at its own doses, on flat faces, and is fitted to no case, but wasn't built blind to any. Growth counted, self-limited or not, at any temperature that the paper tried, unless one foreign solid stayed favoured. The figures are rev-vdW-DF2's. Its new cases are too few for a pass. Of 6 processes that grew the metal, it grew it in 3, but all of those are just old cases with one more dose. In 6 that grew an oxide or a nitride, it grew no metal, but nothing else either. For 7 precursors, its temperatures of decomposition were a mean 219 K from the published ones (42% of the absolute temperature; +162 K with its sign), or 120 K (23%; +40 K) if their carbon can become graphite, against 85 K for guessing their median. Many of the published ones are only upper bounds, and one is disputed. On the old cases, which are no test of the changes, it grew the metal in 19 of the 24 that did (RPBE in 4, and rev-vdW-DF2 in 2 if every adsorbate crowds every other), and wrongly in 3 of the 11 that didn't. It was off by 78 K (16%; +58 K) in 18 lowest reported temperatures of growth, against 47 K for guessing, and by 267 K (50%; +255 K) in 8 of decomposition, or 126 K (24%; +37 K) with graphite, against 86 K. Temperatures outside 50 to 650 °C count as those ends, and without graphite 9 of the 15 precursors didn't decompose below 650 °C. Most of the processes that grew the metal burn the ligands of Ru, Rh or Ir, and none confirms the model's growth from a chloride, or of a silicide or an aluminide.", "Against the tabulated enthalpies of 26 whole reactions of 12 precursors (halides, carbonyls and RuO₄), for each molecule of precursor, the mean absolute error was 1.57 eV (47% of the mean size) in rev-vdW-DF2, 1.59 (47%) in r²SCAN+rVV10, 1.94 (57%) in optB88-vdW and 1.76 (52%) in RPBE. Every one was too far uphill in every method, so the methods' spread doesn't show this error. VASP repeated three of them in all but RPBE, and was a further 0.05 to 0.36 eV uphill (2% to 13% of the error). In rev-vdW-DF2, 93 differences between them of over 0.3 eV (5.1 on average) were 15% off, and 95% had the right sign. So rev-vdW-DF2 missed our pass mark (0.5 eV and 15%). For 3 that burn two precursors' ligands, the mean absolute error was 5.53 eV (8.9% of the mean size) in rev-vdW-DF2, 4.46 (7.1%) in r²SCAN+rVV10, 5.67 (9.1%) in optB88-vdW and 4.88 (7.8%) in RPBE. So rev-vdW-DF2 missed our pass mark (the same).", "Against 15 barriers of small molecules on Ru, Rh, Ir and NiAl, derived from measurements (three are those of functionals that match molecular beams, one of them RPBE), the mean absolute error was 0.41 eV (46% of the mean size) in rev-vdW-DF2, 0.50 (55%) in r²SCAN+rVV10, 0.35 (39%) in optB88-vdW and 0.16 (18%) in RPBE. On average rev-vdW-DF2 put the 7 from the gas 0.56 eV (77%) too low, the 5 splittings on the surface 0.29 eV (31%) too low and the 3 recombinations 0.28 eV (22%) too high. In rev-vdW-DF2, 29 differences between them of over 0.2 eV (0.87 on average) were 58% off, and 86% had the right sign. So rev-vdW-DF2 missed our pass mark (0.2 eV and 25%, with differences under 50% off and 85% right in sign). RPBE met it. Trends between faces are barely tested. No measured case had a halogen, a precursor or a large ligand, or was on Mo or a silicide.", "Against 9 binding energies of H, O and small molecules on Ru, Rh and Ir, derived from measurements, the mean absolute error was 0.33 eV (29% of the mean size) in rev-vdW-DF2, 0.49 (43%) in r²SCAN+rVV10, 0.33 (29%) in optB88-vdW and 0.29 (25%) in RPBE. In rev-vdW-DF2, all of them were too strong. RPBE's error is mostly that of NH₃ and two alkanes, which it binds too weakly or not at all. In rev-vdW-DF2, 7 differences between them of over 0.2 eV (0.61 on average) were 25% off, and 100% had the right sign. So rev-vdW-DF2 missed our pass mark (0.2 eV and 25%, with differences under 50% off and 85% right in sign). Trends between faces are barely tested. No measured case had a halogen, a precursor or a large ligand, or was on Mo or a compound."], "this_network": {"fragments": 97, "steps": {"with a saddle": 134, "with no saddle on their lowest proposed path": 3, "with an estimated top": 3, "dropped, since a fragment of theirs falls apart by itself": 1, "left out for want of a value": 1}, "layers": 16, "left_out": ["Ni(tmeda)Cl2* + H* → Ni(tmeda)Cl* + HCl*"]}, "how_steps_are_given": "Each functional's list is the reaction energy and the barrier (electronic, in eV), and log10 of the rate constant per second at 200, 300 and 400 °C. All are for the bare face, and count from reactants that lie apart, so crowding changes them. A rate is the constant times each reactant's coverage, and a landing's is for one site at its dose's pressure. The bonds and the prefactor are rev-vdW-DF2's, and the prefactor goes with the electronic barrier at 300 °C. The lists of fastest steps rank only scissions, chosen transfers and desorption, and not additions or most other reverse steps, which may be faster.", "cycle": {"simulation": "rev-vdW-DF2's at 375 °C", "outcome": "self-limited growth, off the film's composition", "its last cycle's balance for each Ni atom, to two figures, without traces but with side reactions, which an endless supply of gas can make huge": "Ni(tmeda)Cl2(g) → Ni(s) + 0.73 tmeda(g) + 0.53 C2H2(g) + 0.47 HCN(g) + 0.2 H2(g) + 2 HCl(g) + 0.052 NH3(g)", "route": "One closed route along that cycle's net flows, for one unit of Ni. Others run beside it, so its net reaction needn't be the balance. On balance this route takes up no AlCl3.", "net": {"reaction": "Ni(tmeda)Cl2(g) + H2(g) → Ni(s) + tmeda(g) + 2 HCl(g)", "electronic energy, and free energy at 200, 300 and 400 °C with each gas at 1 bar, in eV": {"rev-vdW-DF2": [0.65, -0.35, -0.53, -0.72], "r²SCAN+rVV10": [1.41, 0.42, 0.05], "optB88-vdW": [0.83, -0.16, -0.34, -0.53], "RPBE": [0.32, -0.67, -0.86, -1.04]}, "by_other_methods": {"about": "Enthalpy at 298 K, partly from measurement. The gases and the solid's free atoms are in each method, in Gaussians, with rev-vdW-DF2's vibrations. The atoms condense by their elements' measured enthalpies of sublimation (CRC Handbook, 2000), and a compound forms from its elements in rev-vdW-DF2. It has no spin–orbit coupling, whose lowering of a heavy atom would put deposition further downhill. No rate or simulation uses it. Against the tabulated enthalpies of 12 reductions of gaseous halides and oxides by H₂, the mean absolute error was 0.46 eV (20% of the mean size) in ωB97M-V, 0.55 (23%) in ωB97M(2) and 0.35 (15%) in CCSD(T). So ωB97M-V missed our pass mark (0.5 eV and 15%). On the 26 reactions by which the slabs' methods were checked, the mean absolute error was 0.72 eV (21% of the mean size) in ωB97M-V, 0.85 (25%) in ωB97M(2) and 0.32 (9.4%) in CCSD(T). On the 3 that burn ligands, the mean absolute error was 1.68 eV (2.7% of the mean size) in ωB97M-V, 1.68 (2.7%) in ωB97M(2) and 0.32 (2.1%) in CCSD(T) (on the 1 that gave a value). No scored case had Rh or Ir. The double hybrid ωB97M(2) can break down on Ni and Co complexes: it gives 4.0 eV for Ni(CO)4 → Ni + 4 CO, over twice CCSD(T)'s 1.9. No scored case had Co.", "enthalpy_at_25_°C_eV": {"CCSD(T)": 1.48, "ωB97M-V": 1.15, "ωB97M(2)": 1.45}}}, "doses": [{"dose": "Ni(tmeda)Cl2", "sum": "Ni(tmeda)Cl2(g) → Ni(s) + tmeda(g) + 2 Cl*", "steps": [{"step": "Ni(tmeda)Cl2(g) → Ni(tmeda)Cl2*", "rev-vdW-DF2": [-1.61, 0.0, 3.7, 3.7, 3.6], "r²SCAN+rVV10": [-1.44, 0.0, 3.7, 3.7, 3.6], "optB88-vdW": [-1.77, 0.0, 3.7, 3.7, 3.6], "RPBE": [-0.08, 0.0, 0.3, 0.3, 0.4]}, {"step": "Ni(tmeda)Cl2* → Ni(tmeda)Cl* + Cl*", "note": "In DFT further bonds parted beyond its top.", "rev-vdW-DF2": [-0.97, 10.5, 10.9, 11.2], "r²SCAN+rVV10": [-0.7, 0.26, 10.1, 10.6, 10.9], "optB88-vdW": [-0.89, 0.25, 10.2, 10.7, 11.0], "RPBE": [-0.56, 8.9, 9.6, 10.1], "bonds_at_the_saddle": "Ni–Cl 2.87 Å", "log10_prefactor": 12.9}, {"step": "Ni(tmeda)Cl* → NiCl* + tmeda*", "rev-vdW-DF2": [0.26, 0.62, 7.2, 8.3, 9.1], "r²SCAN+rVV10": [0.41, 0.79, 5.4, 6.8, 7.8], "optB88-vdW": [0.24, 0.56, 7.8, 8.8, 9.5], "RPBE": [0.32, 0.53, 8.1, 9.1, 9.7], "bonds_at_the_saddle": "Ni–N 2.96 Å", "log10_prefactor": 13.7}, {"step": "tmeda* → tmeda(g)", "rev-vdW-DF2": [1.45, 1.45, 4.5, 7.0, 8.7], "r²SCAN+rVV10": [1.57, 1.57, 3.3, 5.9, 7.8], "optB88-vdW": [1.57, 1.57, 3.2, 5.9, 7.7], "RPBE": [-0.15, 0.0, 13.0, 13.1, 13.1], "log10_prefactor": 19.7}, {"step": "NiCl* → Ni* + Cl*", "rev-vdW-DF2": [0.4, 0.44, 8.0, 8.8, 9.4], "r²SCAN+rVV10": [0.41, 0.49, 7.5, 8.4, 9.0], "optB88-vdW": [0.42, 0.44, 8.0, 8.8, 9.4], "RPBE": [0.51, 0.51, 7.4, 8.3, 9.0], "bonds_at_the_saddle": "Ni–Cl 3.06 Å", "log10_prefactor": 12.7}, {"step": "Ni* → Ni(s)", "reaction_energy_eV": {"rev-vdW-DF2": -0.96, "r²SCAN+rVV10": -1.2, "optB88-vdW": -0.92, "RPBE": -0.87}}]}, {"dose": "H2", "sum": "H2(g) + 2 Cl* → 2 HCl(g)", "steps": [{"step": "H2(g) → H2*", "rev-vdW-DF2": [-0.04, 0.0, 5.8, 5.7, 5.7], "r²SCAN+rVV10": [-0.04, 0.0, 5.8, 5.7, 5.7], "optB88-vdW": [-0.05, 0.0, 5.8, 5.7, 5.7], "RPBE": [0.01, 0.01, 5.8, 5.7, 5.7]}, {"step": "H2* → 2 H*", "note": "Its top is the highest of several saddles.", "rev-vdW-DF2": [-0.57, 0.21, 8.8, 9.0, 9.2], "r²SCAN+rVV10": [-0.86, 0.01, 10.9, 10.8, 10.7], "optB88-vdW": [-0.44, 0.33, 7.5, 8.0, 8.3], "RPBE": [-0.36, 0.38, 6.9, 7.5, 7.9], "bonds_at_the_saddle": "H–H 1.26 Å", "log10_prefactor": 10.9}, {"step": "Cl* + H* → HCl*", "times": "2", "rev-vdW-DF2": [1.12, 1.27, 1.0, 3.3, 4.9], "r²SCAN+rVV10": [1.4, 1.53, -1.8, 1.0, 3.0], "optB88-vdW": [1.07, 1.26, 1.1, 3.4, 5.0], "RPBE": [0.75, 1.06, 3.2, 5.1, 6.5], "bonds_at_the_saddle": "Cl–H 1.49 Å", "log10_prefactor": 14.4}, {"step": "HCl* → HCl(g)", "times": "2", "rev-vdW-DF2": [11.6, 11.9, 12.1], "r²SCAN+rVV10": [0.24, 0.24, 11.6, 11.9, 12.1], "optB88-vdW": [0.27, 0.27, 11.2, 11.6, 11.9], "RPBE": [0.0, 0.0, 13.0, 13.1, 13.1], "log10_prefactor": 14.0}]}]}, "competing_reactions": {"fastest_steps_of_each_reactant_and_ligand": {"Ni(tmeda)Cl2*": [{"step": "Ni(tmeda)Cl2* + Al* → Ni(tmeda)Cl* + AlCl*", "rev-vdW-DF2": [-2.05, 0.13, 11.3, 11.5, 11.7], "r²SCAN+rVV10": [-1.9, 0.27, 9.8, 10.3, 10.7], "optB88-vdW": [-1.98, 0.1, 11.5, 11.7, 11.9], "RPBE": [-1.99, 0.02, 12.5, 12.5, 12.5], "bonds_at_the_saddle": "Ni–Cl 2.33 Å, Cl–Al 2.71 Å", "log10_prefactor": 12.7}, {"step": "Ni(tmeda)Cl2* → Ni(tmeda)Cl* + Cl*", "values": "as above"}, {"step": "Ni(tmeda)Cl2* + AlCl2* → Ni(tmeda)Cl* + AlCl3*", "note": "Its top is the highest of several saddles.", "rev-vdW-DF2": [-1.22, 9.6, 10.1, 10.4], "r²SCAN+rVV10": [-0.84, 0.41, 7.7, 8.5, 9.0], "optB88-vdW": [-1.21, 9.6, 10.0, 10.4], "RPBE": [-0.91, 0.3, 8.9, 9.5, 9.9], "bonds_at_the_saddle": "Ni–Cl 2.27 Å, Cl–Al 2.58 Å", "log10_prefactor": 12.1}, {"step": "Ni(tmeda)Cl2* → Ni(tmeda)Cl2(g)", "rev-vdW-DF2": [1.61, 1.61, 0.1, 2.9, 4.9], "r²SCAN+rVV10": [1.44, 1.44, 1.9, 4.4, 6.2], "optB88-vdW": [1.77, 1.77, -1.5, 1.6, 3.8], "RPBE": [0.08, 0.08, 13.0, 13.1, 13.1], "log10_prefactor": 17.1}], "AlCl3*": [{"step": "AlCl3* → AlCl2* + Cl*", "rev-vdW-DF2": [0.25, 0.35, 9.1, 9.7, 10.2], "r²SCAN+rVV10": [0.15, 0.31, 9.5, 10.1, 10.5], "optB88-vdW": [0.33, 0.4, 8.5, 9.3, 9.8], "RPBE": [0.35, 0.47, 7.9, 8.7, 9.3], "bonds_at_the_saddle": "Al–Cl 2.91 Å", "log10_prefactor": 12.8}, {"step": "Ni(tmeda)Cl2* + AlCl3* → Ni(tmeda)Cl* + AlCl4*", "note": "Its top isn't a converged saddle, but is held where a learned potential's was. In DFT further bonds parted beyond its top.", "rev-vdW-DF2": [-0.56, 7.8, 8.6, 9.0], "r²SCAN+rVV10": [-0.14, 0.45, 7.0, 7.8, 8.4], "optB88-vdW": [-0.59, 7.8, 8.5, 9.0], "RPBE": [-0.41, 0.82, 3.0, 4.6, 5.6], "log10_prefactor": 11.8}, {"step": "AlCl3* → AlCl3(g)", "rev-vdW-DF2": [1.69, 1.69, -0.9, 2.0, 4.1], "r²SCAN+rVV10": [1.83, 1.83, -2.4, 0.8, 3.0], "optB88-vdW": [1.73, 1.73, -1.4, 1.6, 3.7], "RPBE": [0.78, 0.78, 8.7, 10.0, 10.8], "log10_prefactor": 16.9}], "H2*": [{"step": "H2* → H2(g)", "rev-vdW-DF2": [0.04, 0.04, 11.8, 11.7, 11.6], "r²SCAN+rVV10": [0.04, 0.04, 11.8, 11.7, 11.6], "optB88-vdW": [0.05, 0.05, 11.6, 11.6, 11.5], "RPBE": [-0.01, 0.0, 12.3, 12.1, 11.9], "log10_prefactor": 12.0}, {"step": "H2* → 2 H*", "values": "as above"}, {"step": "H2* + Cl* → HCl* + H*", "note": "Its top is the highest of several saddles.", "rev-vdW-DF2": [0.55, 0.84, 2.3, 3.7, 4.6], "r²SCAN+rVV10": [0.53, 0.85, 2.2, 3.6, 4.5], "optB88-vdW": [0.62, 0.93, 1.4, 2.9, 4.0], "RPBE": [0.39, 0.82, 2.6, 3.9, 4.8], "bonds_at_the_saddle": "H–H 1.41 Å, H–Cl 1.43 Å", "log10_prefactor": 11.1}], "tmeda*": [{"step": "tmeda* → tmeda(g)", "values": "as above"}, {"step": "tmeda* → CH3N(CH3)CH2CHN(CH3)CH3* + H*", "rev-vdW-DF2": [0.24, 1.18, 2.1, 4.1, 5.5], "r²SCAN+rVV10": [0.08, 1.14, 2.6, 4.5, 5.8], "optB88-vdW": [0.34, 1.29, 0.9, 3.1, 4.6], "RPBE": [0.49, 1.33, 0.5, 2.7, 4.3], "bonds_at_the_saddle": "C–H 1.50 Å", "log10_prefactor": 14.4}, {"step": "tmeda* → CH3N(CH2)CH2CH2N(CH3)CH3* + H*", "rev-vdW-DF2": [0.41, 1.27, 0.7, 2.9, 4.4], "r²SCAN+rVV10": [0.26, 1.21, 1.4, 3.4, 4.8], "optB88-vdW": [0.51, 1.39, -0.5, 1.8, 3.5], "RPBE": [0.63, 1.46, -1.2, 1.2, 3.0], "bonds_at_the_saddle": "C–H 1.54 Å", "log10_prefactor": 14.0}]}, "the_precursor_alone": {"about": "One dose and purge of the precursor on the clean face at 400 °C, in rev-vdW-DF2's simulation.", "gases_given_off_less_taken_up_per_nm2": {"H2(g)": 13, "Ni(tmeda)Cl2(g)": -8.5, "HCl(g)": 7.1, "tmeda(g)": 5.5, "C2H2(g)": 4.2, "AlCl3(g)": 3.2, "HCN(g)": 0.035}, "left_on_each_nm2": {"NCHCHN*": 2.8, "C2*": 1.8, "Ni*": 1.6, "Cl*": 0.36, "N*": 0.31}, "one_of_its_routes": "Ni(tmeda)Cl2(g) → Ni* + 5/6 tmeda(g) + 1/6 NCHCHN* + 1/6 C2H2(g) + 2 HCl(g) + 1/6 C2*", "steps": [{"step": "Ni(tmeda)Cl2(g) → Ni(tmeda)Cl2*", "values": "as above"}, {"step": "Ni(tmeda)Cl2* → Ni(tmeda)Cl* + Cl*", "values": "as above"}, {"step": "Ni(tmeda)Cl* → Ni(tmeda)* + Cl*", "times": "1/6", "note": "Its lowest proposed path had no saddle. Any further barrier is the height of a pose on that path over the lowest one.", "rev-vdW-DF2": [0.12, 0.16, 11.1, 11.4, 11.6], "r²SCAN+rVV10": [0.08, 0.16, 11.0, 11.3, 11.5], "optB88-vdW": [0.15, 0.17, 11.0, 11.3, 11.5], "RPBE": [0.0, 0.13, 11.4, 11.7, 11.8], "log10_prefactor": 12.8}, {"step": "Ni(tmeda)Cl* → NiCl* + tmeda*", "times": "5/6", "values": "as above"}, {"step": "Ni(tmeda)* → Ni(CH3N(CH2)CH2CH2N(CH3)CH3)* + H*", "times": "1/6", "rev-vdW-DF2": [0.43, 0.95, 4.7, 6.2, 7.2], "r²SCAN+rVV10": [0.96, 4.6, 6.1, 7.1], "optB88-vdW": [0.46, 1.05, 3.6, 5.3, 6.5], "RPBE": [0.69, 1.02, 3.9, 5.5, 6.7], "bonds_at_the_saddle": "C–H 1.53 Å", "log10_prefactor": 14.5}, {"step": "Ni(CH3N(CH2)CH2CH2N(CH3)CH3)* → Ni* + CH3N(CH2)CH2CH2N(CH3)CH3*", "times": "1/6", "note": "Its top is the highest of several saddles.", "rev-vdW-DF2": [0.52, 0.85, 4.0, 5.5, 6.6], "r²SCAN+rVV10": [0.63, 0.94, 2.9, 4.6, 5.8], "optB88-vdW": [0.56, 0.89, 3.5, 5.1, 6.2], "RPBE": [0.77, 1.12, 1.1, 3.1, 4.5], "bonds_at_the_saddle": "Ni–N 2.62 Å", "log10_prefactor": 12.9}, {"step": "CH3N(CH2)CH2CH2N(CH3)CH3* → CH3N(CH)CH2CH2N(CH3)CH3* + H*", "times": "1/6", "rev-vdW-DF2": [0.18, 0.7, 7.1, 8.1, 8.8], "r²SCAN+rVV10": [0.08, 0.67, 7.3, 8.3, 9.0], "optB88-vdW": [0.22, 0.74, 6.6, 7.7, 8.5], "RPBE": [0.36, 0.88, 5.1, 6.5, 7.5], "bonds_at_the_saddle": "C–H 1.77 Å", "log10_prefactor": 14.2}, {"step": "tmeda* → tmeda(g)", "times": "5/6", "values": "as above"}, {"step": "CH3N(CH)CH2CH2N(CH3)CH3* → CH3N(C)CH2CH2N(CH3)CH3* + H*", "times": "1/6", "rev-vdW-DF2": [-0.06, 0.76, 6.9, 8.2, 9.1], "r²SCAN+rVV10": [-0.17, 0.72, 7.3, 8.5, 9.4], "optB88-vdW": [0.05, 0.88, 5.7, 7.1, 8.2], "RPBE": [-0.25, 0.54, 9.2, 10.1, 10.7], "bonds_at_the_saddle": "C–H 1.47 Å", "log10_prefactor": 14.8}, {"step": "CH3N(C)CH2CH2N(CH3)CH3* → CH3N(C)CH2CH2N(CH2)CH3* + H*", "times": "1/6", "rev-vdW-DF2": [0.54, 1.41, -0.8, 1.5, 3.2], "r²SCAN+rVV10": [0.4, 1.36, -0.3, 2.0, 3.6], "optB88-vdW": [0.65, 1.54, -2.1, 0.5, 2.3], "RPBE": [0.76, 1.69, -3.7, -0.9, 1.2], "bonds_at_the_saddle": "C–H 1.52 Å", "log10_prefactor": 14.0}, {"step": "CH3N(C)CH2CH2N(CH2)CH3* → CH3N(C)CH2CH2N(CH)CH3* + H*", "times": "1/6", "rev-vdW-DF2": [0.16, 0.75, 6.0, 7.2, 8.0], "r²SCAN+rVV10": [0.03, 0.71, 6.3, 7.5, 8.2], "optB88-vdW": [0.21, 0.79, 5.5, 6.8, 7.7], "RPBE": [0.31, 0.9, 4.3, 5.8, 6.8], "bonds_at_the_saddle": "C–H 1.75 Å", "log10_prefactor": 13.7}, {"step": "CH3N(C)CH2CH2N(CH)CH3* → CH3N(C)CH2CH2NCH3* + CH*", "times": "1/6", "rev-vdW-DF2": [-0.08, 0.72, 6.4, 7.6, 8.5], "r²SCAN+rVV10": [-0.14, 0.75, 6.1, 7.4, 8.3], "optB88-vdW": [-0.1, 0.72, 6.3, 7.6, 8.5], "RPBE": [-0.05, 0.63, 7.4, 8.4, 9.2], "bonds_at_the_saddle": "N–C 2.14 Å", "log10_prefactor": 13.9}, {"step": "CH3N(C)CH2CH2NCH3* → CH3N(C)CH2CH2NCH2* + H*", "times": "1/6", "rev-vdW-DF2": [0.03, 0.84, 5.0, 6.3, 7.3], "r²SCAN+rVV10": [-0.13, 0.76, 5.9, 7.1, 7.9], "optB88-vdW": [0.12, 0.95, 3.8, 5.4, 6.4], "RPBE": [0.17, 0.95, 3.8, 5.3, 6.4], "bonds_at_the_saddle": "C–H 1.57 Å", "log10_prefactor": 13.7}, {"step": "CH3N(C)CH2CH2NCH2* → CH3N(C)CH2CH2NCH* + H*", "times": "1/6", "rev-vdW-DF2": [-0.04, 0.53, 8.8, 9.6, 10.1], "r²SCAN+rVV10": [-0.16, 0.47, 9.3, 10.0, 10.5], "optB88-vdW": [0.04, 0.6, 8.0, 8.9, 9.5], "RPBE": [0.03, 0.63, 7.7, 8.7, 9.4], "bonds_at_the_saddle": "C–H 1.60 Å", "log10_prefactor": 14.2}, {"step": "CH3N(C)CH2CH2NCH* → CH3N(C)CH2CH2N* + CH*", "times": "1/6", "rev-vdW-DF2": [-0.28, 0.99, 3.1, 4.9, 6.1], "r²SCAN+rVV10": [-0.3, 1.0, 2.9, 4.7, 6.0], "optB88-vdW": [0.97, 3.2, 5.0, 6.2], "RPBE": [-0.26, 1.04, 2.5, 4.4, 5.7], "bonds_at_the_saddle": "N–C 1.88 Å", "log10_prefactor": 13.5}, {"step": "CH3N(C)CH2CH2N* → CH3NCH2CH2N* + C*", "times": "1/6", "rev-vdW-DF2": [0.14, 1.17, 0.7, 2.8, 4.3], "r²SCAN+rVV10": [0.02, 1.23, 0.0, 2.2, 3.8], "optB88-vdW": [0.05, 1.05, 1.9, 3.8, 5.1], "RPBE": [0.38, 1.3, -0.6, 1.7, 3.3], "bonds_at_the_saddle": "C–N 2.09 Å", "log10_prefactor": 13.1}, {"step": "CH3NCH2CH2N* → CH2NCH2CH2N* + H*", "times": "1/6", "rev-vdW-DF2": [0.28, 1.12, 3.0, 4.9, 6.2], "r²SCAN+rVV10": [0.18, 1.17, 2.5, 4.5, 5.8], "optB88-vdW": [0.32, 1.17, 2.5, 4.4, 5.8], "RPBE": [0.44, 1.12, 3.0, 4.8, 6.2], "bonds_at_the_saddle": "C–H 1.79 Å", "log10_prefactor": 14.7}, {"step": "CH2NCH2CH2N* → CHNCH2CH2N* + H*", "times": "1/6", "rev-vdW-DF2": [-0.02, 0.82, 6.0, 7.3, 8.3], "r²SCAN+rVV10": [-0.14, 0.81, 6.1, 7.4, 8.3], "optB88-vdW": [0.05, 0.86, 5.6, 7.0, 8.0], "RPBE": [0.04, 0.82, 6.0, 7.3, 8.2], "bonds_at_the_saddle": "C–H 1.44 Å", "log10_prefactor": 14.5}, {"step": "CHNCH2CH2N* → NCH2CH2N* + CH*", "times": "1/6", "rev-vdW-DF2": [-0.17, 1.04, 2.9, 4.8, 6.1], "r²SCAN+rVV10": [1.04, 2.9, 4.8, 6.1], "optB88-vdW": [-0.2, 1.08, 2.5, 4.4, 5.8], "RPBE": [-0.17, 1.1, 2.3, 4.3, 5.6], "bonds_at_the_saddle": "C–N 1.88 Å", "log10_prefactor": 13.9}, {"step": "NCH2CH2N* → NCH2CHN* + H*", "times": "1/6", "rev-vdW-DF2": [0.36, 0.92, 4.9, 6.3, 7.3], "r²SCAN+rVV10": [0.26, 0.89, 5.2, 6.6, 7.6], "optB88-vdW": [0.43, 0.98, 4.2, 5.7, 6.9], "RPBE": [0.51, 1.06, 3.4, 5.1, 6.3], "bonds_at_the_saddle": "C–H 1.63 Å", "log10_prefactor": 14.4}, {"step": "NCH2CHN* → NCHCHN* + H*", "times": "1/6", "rev-vdW-DF2": [-0.08, 0.92, 4.7, 6.2, 7.3], "r²SCAN+rVV10": [-0.12, 0.88, 5.1, 6.6, 7.6], "optB88-vdW": [-0.06, 1.01, 3.8, 5.5, 6.6], "RPBE": [-0.1, 1.02, 3.7, 5.4, 6.5], "bonds_at_the_saddle": "C–H 1.54 Å", "log10_prefactor": 14.3}, {"step": "NiCl* → Ni* + Cl*", "times": "5/6", "values": "as above"}, {"step": "2 CH* → C2H2*", "times": "1/6", "rev-vdW-DF2": [-0.52, 0.97, 2.6, 4.4, 5.7], "r²SCAN+rVV10": [-0.52, 1.05, 1.7, 3.7, 5.1], "optB88-vdW": [-0.5, 0.96, 2.7, 4.5, 5.8], "RPBE": [-0.55, 0.98, 2.5, 4.3, 5.6], "bonds_at_the_saddle": "C–C 2.20 Å", "log10_prefactor": 13.0}, {"step": "C2H2* → C2H2(g)", "times": "1/6", "rev-vdW-DF2": [2.15, 2.15, -5.3, -1.4, 1.3], "r²SCAN+rVV10": [2.46, 2.46, -8.5, -4.1, -1.0], "optB88-vdW": [2.06, 2.06, -4.3, -0.6, 2.0], "RPBE": [1.46, 1.46, 2.0, 4.6, 6.5], "log10_prefactor": 17.5}, {"step": "CH* + C* → CHC*", "times": "1/6", "rev-vdW-DF2": [-0.31, 1.16, 0.8, 2.9, 4.4], "r²SCAN+rVV10": [-0.29, 1.27, -0.4, 2.0, 3.7], "optB88-vdW": [-0.31, 1.13, 1.1, 3.2, 4.7], "RPBE": [-0.33, 1.18, 0.6, 2.8, 4.3], "bonds_at_the_saddle": "C–C 2.28 Å", "log10_prefactor": 13.1}, {"step": "CHC* → C2* + H*", "times": "1/6", "rev-vdW-DF2": [0.31, 1.29, 0.7, 2.9, 4.4], "r²SCAN+rVV10": [1.29, 0.6, 2.8, 4.4], "optB88-vdW": [0.3, 1.3, 0.5, 2.7, 4.3], "RPBE": [0.36, 1.33, 0.2, 2.5, 4.1], "bonds_at_the_saddle": "C–H 1.44 Å", "log10_prefactor": 14.2}, {"step": "Cl* + H* → HCl*", "times": "2", "values": "as above"}, {"step": "HCl* → HCl(g)", "times": "2", "values": "as above"}]}, "by_thermodynamics": {"about": "Each reactant's most favourable overall reaction by itself or with the film, whatever its rate, among the calculated solids and this network's gases, by rev-vdW-DF2's free energy at 300 °C.", "Ni(tmeda)Cl2": {"reaction": "49/6 NiAl(s) + Ni(tmeda)Cl2(g) → 11/6 Ni5Al3(s) + 2 AlN(s) + 2 C(s) + 1/3 [AlCl3]2(g) + 4 CH4(g)", "electronic energy, and free energy at 200, 300 and 400 °C with each gas at 1 bar, in eV": {"rev-vdW-DF2": [-7.68, -10.17, -10.6, -11.02], "r²SCAN+rVV10": [-7.19, -9.68, -10.11, -10.53], "optB88-vdW": [-8.33, -10.82, -11.25, -11.67], "RPBE": [-7.34, -9.83, -10.26, -10.68]}, "agreement": "The functionals agree on the sign at 300 °C, where they differ by up to 1.14 eV, or 11% of its mean size."}, "AlCl3": {"reaction": "AlCl3(g) → 1/2 [AlCl3]2(g)", "electronic energy, and free energy at 200, 300 and 400 °C with each gas at 1 bar, in eV": {"rev-vdW-DF2": [-0.63, -0.22, -0.14, -0.06], "r²SCAN+rVV10": [-0.72, -0.3, -0.15], "optB88-vdW": [-0.65, -0.24, -0.16, -0.08], "RPBE": [-0.46, -0.05, 0.03, 0.11]}}, "H2": "none"}, "decomposition_in_the_gas": {"method": "Single points in Gaussian bases in our DFT code, on PBE0-D3(BJ) structures, for the single steps that a search with the learned potential OrbMol-v2 found likeliest. Saddles have transition-state theory's rates, and bonds that break without one a ceiling, from rejoining at every collision. The rates are for 10 Pa of the vapour in 100 Pa of N2, and are forward ones alone, so less is lost where the products rejoin. Surfaces, chains and routes of several steps aren't counted, and can be far faster. Against 5 measured rates of silanes' and aluminium alkyls' eliminations at high pressure, the rates were off by a mean factor of 18.1 in ωB97M-V, 19.8 in PBE0-D3(BJ) and 86.0 in r²SCAN-D4. As free-energy barriers, in ωB97M-V, 8 differences between them of over 0.2 eV (0.68 on average) were 29% off, and 100% had the right sign. So ωB97M-V missed our pass mark (tenfold, with differences under 50% off and 85% right in sign). No transition metal's rate was checked, nor the slowing at low pressure. These rates aren't in the simulation.", "Ni(tmeda)Cl2": {"fastest_at_400_°C": "Ni(tmeda)Cl2 → NiCl2 + tmeda", "doubts": ["Some of these results are doubtful; see the notes after them."], "log10 of a ceiling on the calculated channels' forward rate per second at 200, 300 and 400 °C": {"ωB97M-V": [-6.5, -2.2, 0.9], "PBE0-D3(BJ)": [-5.7, -1.5, 1.4], "r²SCAN-D4": [-5.7, -1.4, 1.5], "ωB97M(2)": [-7.6, -3.0, 0.1], "CCSD(T)": [-9.4, -4.5, -1.1]}, "notes_on_the_results": {"doubts": ["ωB97M-V's energy of Ni(tmeda)Cl2 → NiCl2 + tmeda is 26 kJ/mol below CCSD(T)'s 269 (both electronic), so the main value is unsure."]}}, "AlCl3": {"fastest_at_400_°C": "AlCl3 → AlCl2 + Cl", "log10 of a ceiling on the calculated channels' forward rate per second at 200, 300 and 400 °C": {"ωB97M-V": [-40.4, -30.4, -24.0], "PBE0-D3(BJ)": [-38.6, -28.8, -22.6], "r²SCAN-D4": [-38.8, -29.1, -22.9], "ωB97M(2)": [-39.3, -29.6, -23.4], "CCSD(T)": [-39.3, -29.6, -23.4]}, "notes_on_the_results": {"doubts": ["The splitting of Al2Cl6 isn't counted as decomposition. In ωB97M-V, 0.134% of the formula units in 10 Pa are single AlCl3 at 100 °C, and 99.8% at 400 °C. The total lacks their reactions with each other, and the oligomers' own channels."]}}, "H2": {"fastest_at_400_°C": "H2 → 2 H", "log10 of a ceiling on the calculated channels' forward rate per second at 200, 300 and 400 °C": {"ωB97M-V": [-39.8, -31.6, -25.8], "PBE0-D3(BJ)": [-38.0, -30.1, -24.5], "r²SCAN-D4": [-39.4, -31.3, -25.6], "ωB97M(2)": [-39.8, -31.6, -25.8], "CCSD(T)": [-40.2, -31.9, -26.1]}}}}, "simulated_growth": {"about": "Simulated every 25 °C. Growth is the metal's atoms a nm² in the last cycle, and counts from 0.15. It's unlimited, as in chemical vapour deposition, if it's over 30 or if a dose of the precursor by itself still deposits over a quarter as much after 200 to 1,900 s of it, on the shared steps, which lack any traps or routes that this cycle's add. That deposit may then still be changing, by tenfold or more. What one reactant deposits otherwise is named at about that share, and etching is a net loss of the metal. Such rates assume an endless supply of gas. Self-limited growth needn't be saturated, since the cycle may clear the residues that stop a reactant by itself. A window is where growth is self-limited, the metal's share of the deposit is within 9 at.% of the film's, the precursor doesn't go on depositing with its residues, and no foreign solid is named. One is named only if it's favoured at the end of every dose (in unlimited growth, of the precursor's), among the elements and the incomplete set of compounds, nearly all binary, that were calculated. The face also has to hold over one atom a nm² of each of its foreign elements, even if only in whole ligands, so a solid may be favoured within a window too. Of several, the one that gains most for each of its atoms is named, though another may be more stable. All four functionals put every checked deposition from a halide, a carbonyl or RuO4 too far uphill, by about half of its enthalpy's mean size, so a lack of growth, or etching, may be false even where they agree.", "doubt": "The precursor's carbon has no sink in the model's main runs, so any that stays shuts the face, and limits the growth by assumption. A lack of deposition by the precursor alone, or a window's upper end, is therefore no sign that it's stable. In the other limit, if its carbon can also become graphite with no barrier, which may be too easy, the precursor alone first goes on depositing at 425 °C in rev-vdW-DF2. Only bare C atoms and chains become graphite, so any other fragments can jam the face, and delay that by over 100 K. Each functional takes free Ni(tmeda)Cl2 at its own lowest spin, with 0 unpaired electrons in rev-vdW-DF2, but 2 in r²SCAN+rVV10 and 2 in RPBE. On the face they all began from rev-vdW-DF2's spin, so one that favours another may bind it too weakly, by up to several tenths of an eV.", "rev-vdW-DF2": {"outcomes": {"50 to 100 °C": "no growth of NiAl", "125 to 300 °C": "no growth of NiAl, with solid C favoured", "325 °C": "self-limited growth, off the film's composition, with solid C favoured", "350 to 650 °C": "self-limited growth, off the film's composition"}, "°C": [100, 150, 200, 250, 300, 350, 400], "Ni in a cycle": [0.0091, 0.044, 0.11, 0, 0.034, 3.9, 6.1], "Al in a cycle": [0, 0, 0.0052, 0, 0, 0.0094, 0], "Ni from the precursor alone, with no sink for its carbon": [0, 0, 0.018, 0, 0.011, 0, 0], "Ni from the precursor alone, if its residues can form solids, and its carbon graphite, with no barrier": [0, 0, 0.019, 0.007, 0.014, 0, 0.014], "still_changing_in_the_last_cycle": "175 to 225 °C", "earlier_cycles_that_did_grow_where_the_last_doesn't,_if_ten_or_more": {"175 °C": 22, "200 °C": 90, "225 °C": 71, "250 °C": 57, "275 °C": 39, "300 °C": 47}, "C left in broken ligands by its first dose": [0.74, 0.93, 1.0, 2.8, 5.7, 6.2, 9.1], "at_300_°C_where_the_cycles_give_no_growth": {"left_on_each_nm2": {"NCHCHN*": 5.3, "Ni*": 1.0, "NH*": 0.099}, "most_limiting_step": "NCHCHN* → CHCHN* + N*, in the dose and purge of H2. Its barrier on the bare face is 1.79 eV. Made ten times faster both ways, it raises the growth a few cycles later from 0.034 to 0.12, the most of 42 tried that pile up no residue. Over the last 20 of 200 more cycles the mean growth is 0.28 with that haste, and 0.034 without."}}, "r²SCAN+rVV10": {"outcomes": {"50 to 125 °C": "no growth of NiAl", "150 to 275 °C": "no growth of NiAl, with solid C favoured", "300 to 325 °C": "no growth of NiAl, with solid AlN favoured", "350 °C": "self-limited growth, off the film's composition, with solid AlN favoured", "375 to 625 °C": "self-limited growth, off the film's composition", "650 °C": "no growth of NiAl"}, "°C": [100, 150, 200, 250, 300, 350, 400], "Ni in a cycle": [0, 0, 0.0075, 0, 0.028, 2.1, 2.5], "Al in a cycle": [0, 0, 0, 0, 0, 0, 0], "Ni from the precursor alone, with no sink for its carbon": [0, 0, 0.0087, 0, 0, 0, 0], "Ni from the precursor alone, if its residues can form solids, and its carbon graphite, with no barrier": [0, 0, 0.013, 0, 0, 0.0097, 0.019], "still_changing_in_the_last_cycle": "225 to 250 °C", "earlier_cycles_that_did_grow_where_the_last_doesn't,_if_ten_or_more": {"50 °C": 11, "225 °C": 12, "275 °C": 13, "300 °C": 12, "325 °C": 40}, "C left in broken ligands by its first dose": [1.5, 3.6, 5.0, 5.9, 10, 11, 11], "at_325_°C_where_the_cycles_give_no_growth": {"left_on_each_nm2": {"NCHCHN*": 4.8, "NH*": 0.2, "N*": 0.11, "Ni*": 0.11}, "most_limiting_step": "NCHCHN* → CHCHN* + N*, in the dose and purge of H2. Its barrier on the bare face is 1.80 eV. Made ten times faster both ways, it raises the growth a few cycles later from 0.15 to 1.5, the most of 50 tried that pile up no residue. Over the last 20 of 200 more cycles the mean growth is 1.9 with that haste, and 0.15 without."}}, "optB88-vdW": {"outcomes": {"50 to 175 °C": "no growth of NiAl", "200 to 650 °C": "self-limited growth, off the film's composition"}, "°C": [100, 150, 200, 250, 300, 350, 400], "Ni in a cycle": [0, 0.064, 0.19, 1.5, 3.9, 4.2, 4.4], "Al in a cycle": [0, 0, 0, 0, 0.021, 0.0059, 0], "Ni from the precursor alone, with no sink for its carbon": [0, 0.0064, 0, 0, 0.0067, 0, 0], "Ni from the precursor alone, if its residues can form solids, and its carbon graphite, with no barrier": [0, 0.0064, 0, 0, 0.0069, 0, 0], "earlier_cycles_that_did_grow_where_the_last_doesn't,_if_ten_or_more": {"175 °C": 15}, "C left in broken ligands by its first dose": [0.014, 0.027, 0.08, 0.88, 0.66, 0.8, 1.8], "at_175_°C_where_the_cycles_give_no_growth": {"left_on_each_nm2": {"Cl*": 8.3, "AlCl3*": 1.1, "Ni*": 0.5, "NCHCHN*": 0.085}, "most_limiting_step": "Cl* + H* → HCl*, in the dose and purge of H2. Its barrier on the bare face is 1.26 eV. Made ten times faster both ways, it raises the growth a few cycles later from 0.13 to 0.24, the most of 7 tried that pile up no residue. Over the last 20 of 200 more cycles the mean growth is 0.25 with that haste, and 0.13 without."}}, "RPBE": {"outcomes": {"50 to 500 °C": "no growth of NiAl", "525 to 575 °C": "etching", "600 to 650 °C": "etching; a dose converts or removes nearly all of the main solid within reach, so the amounts may depend on that assumed depth"}, "°C": [100, 150, 200, 250, 300, 350, 400], "Ni in a cycle": [0, 0, 0.005, 0.011, 0.012, 0.018, 0.048], "Al in a cycle": [0, 0, 0, -0.0072, -0.013, -0.014, 0.014], "Ni from the precursor alone, with no sink for its carbon": [0, 0, 0, 0.011, 0.014, 0.011, 0.011], "Ni from the precursor alone, if its residues can form solids, and its carbon graphite, with no barrier": [0, 0, 0, 0.011, 0.018, 0.0097, 0.0099], "still_changing_in_the_last_cycle": "300 to 400 °C", "C left in broken ligands by its first dose": [0, 0, 0, 0, 0.037, 0.1], "at_400_°C_where_the_cycles_give_no_growth": {"left_on_each_nm2": {"Ni*": 3.4}, "most_limiting_step": "Ni(tmeda)Cl2* → Ni(tmeda)Cl* + Cl*, in the dose and purge of Ni(tmeda)Cl2. Its barrier on the bare face is 0.37 eV. Made ten times faster both ways, it raises the growth a few cycles later from 0.05 to 0.42, the most of 42 tried that pile up no residue. Over the last 20 of 200 more cycles the mean growth is 0.46 with that haste, and 0.066 without."}}, "rev-vdW-DF2, if every adsorbate crowds every other": {"50 to 200 °C": "no growth of NiAl", "225 °C": "self-limited growth, off the film's composition", "250 to 325 °C": "self-limited growth, off the film's composition, with solid C favoured", "350 to 375 °C": "self-limited growth, off the film's composition", "400 to 500 °C": "self-limited growth, off the film's composition, with solid AlN favoured", "525 to 550 °C": "self-limited growth, off the film's composition", "575 to 600 °C": "unlimited growth, off the film's composition, with solid C favoured", "625 to 650 °C": "unlimited growth, off the film's composition, with solid C favoured; the precursor by itself deposits more if its residues can form Ni3C (which is unstable to its elements at 300 °C, and so stands for an impure film)"}, "rev-vdW-DF2, if a metal atom can join or leave the film with one halogen, as at a kink": {"50 to 100 °C": "no growth of NiAl", "125 to 300 °C": "no growth of NiAl, with solid C favoured", "325 °C": "self-limited growth, off the film's composition, with solid C favoured", "350 to 650 °C": "self-limited growth, off the film's composition"}}, "one_simulated_cycle": {"about": "Cycle 21 of rev-vdW-DF2's simulation at 375 °C, on each nm². Only the largest amounts are given.", "doses": [{"dose": "Ni(tmeda)Cl2", "gases_given_off_less_taken_up": {"HCl(g)": 5.7, "Ni(tmeda)Cl2(g)": -5.0, "H2(g)": 4.6, "tmeda(g)": 3.7, "C2H2(g)": 1.6, "HCN(g)": 0.2, "CH3NCH2(g)": 0.0052}, "left_after_its_purge": {"Cl*": 4.3, "Ni*": 1.5, "NCHCHN*": 1.4, "C2*": 0.98, "N*": 0.15}, "change_in_solids": {"Ni(s)": 5.0}}, {"dose": "AlCl3", "gases_given_off_less_taken_up": {"HCl(g)": 0.083, "AlCl3(g)": 0.065, "[AlCl3]2(g)": -0.036}, "left_after_its_purge": {"Cl*": 4.2, "Ni*": 1.5, "NCHCHN*": 1.3, "C2*": 1.0, "N*": 0.24}, "change_in_solids": {}}, {"dose": "H2", "gases_given_off_less_taken_up": {"HCl(g)": 4.2, "H2(g)": -3.6, "HCN(g)": 2.1, "C2H2(g)": 1.0, "NH3(g)": 0.26, "C2H4(g)": 0.11, "CH4(g)": 0.045}, "left_after_its_purge": {"Ni*": 1.5, "N*": 0.42, "C2*": 0.071}, "change_in_solids": {}}]}, "simulated_window_up_to_400_°C": {"rev-vdW-DF2": "none", "r²SCAN+rVV10": "none", "optB88-vdW": "none", "RPBE": "none", "agreement": "No functional has one.", "rev-vdW-DF2, if every adsorbate crowds every other": "none", "rev-vdW-DF2, if the steps whose tops weren't found have no barrier": "none", "rev-vdW-DF2, if a metal atom can join or leave the film with one halogen, as at a kink": "none", "self-limited growth, without the window's other conditions": {"rev-vdW-DF2": "325 to 400 °C", "r²SCAN+rVV10": "350 to 400 °C", "optB88-vdW": "200 to 400 °C", "RPBE": "none"}}}